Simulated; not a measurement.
{"formula": "B6P", "space_group": "R-3m", "property": "Bader charges", "method": {"name": "r²SCAN, with Bader's analysis of the density", "program": "our DFT code", "known_error": "In our tests on over 100 crystals, our DFT code's and VASP's mean charges of an element differed by 0.01 e in the median, and by about 0.3 e at most, in perchlorates, where our DFT code's match a calculation with all the electrons."}, "notes": ["A Bader charge is not an oxidation state: in a salt it's usually smaller, and in an alloy it also counts how the atoms share the space.", "Our own script averages the atoms' charges, and gives any maximum of the density on a bond between two like atoms of a non-metal or metalloid to those atoms.", "The remaining notes are on the crystal's structure and ground state.", "The gap in r²SCAN is typically 20 to 30% too narrow, by our tests."], "values": {"mean_charges_e": {"B": 0.13, "P": -0.79}, "mean_basin_volumes_Å3": {"B": 7.2, "P": 17.9}}, "structure": {"cell": {"a": 5.98, "c": 11.829}, "sites": [["B", "18h", 0.1046, 0.8954, 0.3826], ["B", "18h", 0.1555, 0.8445, 0.5284], ["P", "6c", 0, 0, 0.0948]], "relaxed_in": "r²SCAN", "starting_structure": "a calculated one from the Materials Project"}, "ground_state": {"method": "r²SCAN", "program": "our DFT code", "energy_above_hull_meV_per_atom": 0, "magnetic_order": "none"}, "run_times": {"this_property": ["Our DFT code, r²SCAN single point with Bader charges (14 atoms, 7×7×7 k-mesh): 28 s on 4 vCPUs (AMD EPYC)."]}}